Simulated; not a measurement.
{"film": "amorphous In–Ga–Zn oxide (In:Ga:Zn = 2:3:1)", "defect": "two H in an oxygen vacancy", "method": "Plane-wave PAW DFT in VASP 6.6.1, with the potentials In_d, Ga_d_GW, Zn, O and H, at 450 eV, in a periodic amorphous cell of about 72 metal atoms, made self-consistent at the one k-point (¼, ¼, ¼). Each run begins with a rough one in PBEsol, which in a charged cell gives a BRMIX warning, as it starts from neutral atoms. Every run is a single point at a structure that r²SCAN relaxed in our DFT code, in a cell that a learned potential had quenched. A defect's structure is a minimum from a search about one site. It needn't be the lowest there, nor its charge the stable one. The cell has one defect for about 100 O, and a uniform background cancels any charge. Its O are matched to the perfect film's by the least movement, which also names any vacant site, and a distance from the defect is from the nearest of that site and its H. r²SCAN and LAK are meta-GGAs, and HSE06 is a screened hybrid. A shift is a core electron's binding energy, as XPS sees it, less its element's mean in the perfect cell. An initial-state shift has no hole, and is that of the depth of r²SCAN's 1s level, for the metals too. A shift with the hole comes from the cost in total energy of taking an electron from one atom's O 1s, In 3d, Ga 2p or Zn 2p shell and out of the cell, while the valence electrons relax, without spin, and the atoms and the other core electrons are held. That cost less the 1s level's depth is set against its mean over eight O, or two atoms of that metal, drawn at random from the perfect cell, and the difference is added to the initial-state shift. A defect's cell is aligned with the perfect one on the levels of the half of the atoms that lie furthest from the defect. The atoms described are any hydroxyl's O, the nearest metal to any H on metal and, where electrons are trapped, the nearby metal or pair of metals whose spheres gain most s electrons in r²SCAN. Beside an H, those must also match the metals that hold the electrons in our DFT code. If that leaves no O or no metal, the most changed one is added, which is that within 4 Å whose 1s level the defect moves most, up or down. In, Ga and Zn count as bonded to O within 2.65, 2.35 and 2.5 Å, and to H within 2.45, 2.2 and 2.25, and H to O within 1.3.", "film's_making": "The film is modelled by 8 cubic, periodic and stoichiometric cells of 174 atoms, with no surface and no hydrogen of their own. A learned potential cooled each from a melt, at 10 K/ps from 1,900 to 700 K, at no pressure. r²SCAN relaxed the cells to zero pressure, though a cube keeps a shear stress of about 1 GPa, and aged them: it put a vacancy (neutral, and +2) or a proton at each O, or a hydride beside each metal atom, relaxed, undid that and relaxed again, and kept any form that was over 0.04 eV lower with no O–O or metal–metal bond. A wider search can still find lower ones. A sputtered or ALD film isn't made so, and its structure may differ.", "known_errors": "An initial-state shift can have the wrong sign beside a defect: in our first 450 or so defects, r²SCAN's hole added 0.4 to 1.0 eV at a hydroxyl, and took 0.3 to 1.0 eV from a metal with trapped electrons, 0.2 ± 0.1 from a hydride's metal and 0.1 ± 0.2 from an O beside a vacancy. Beside a charged defect that was alone, with no free carriers, the shifts would be roughly 0.2 eV higher for each positive charge and lower for each negative one, which can be 100% of them, and that isn't added. The few drawn atoms leave the zero of the shifts with a hole unsure by about 0.04 eV, or 8% of a shift of 0.5 eV. In five defects' cells, a cutoff of 600 eV or four k-points moved r²SCAN's shifts by at most 0.01 eV, or 2% of their mean size. Between gases, such shifts were within about 5% of those of PySCF with all electrons, though each metal had only two or three gases. No larger cell was tried, and no second code has repeated a film.", "lab_check": "Against hydroxyls' measured O 1s shifts in eight crystalline hydroxides and oxyhydroxides, r²SCAN's were 14% (0.16 eV) off on average, mostly too small, which passes our bar of 25%. LAK's and HSE06's were 12% off. In amorphous InGaZnO₄, ZnGa₂O₄ and ZnAl₂O₄, seven separations of O 1s from a metal's line, less the same in that metal's own oxide, were 92% (0.23 eV) off in r²SCAN, which misses that bar, though the sources themselves scatter by 0.1 to 0.3 eV. The shifts of metal–metal bonds in GaSe and InSe had the right sign and were 33% too small, but are too few for a test. No shift at a vacancy or a hydride was checked.", "series": "XPS shifts: pairs of H in oxygen vacancies in amorphous In–Ga–Zn oxide (In:Ga:Zn = 2:3:1)", "cell": {"name": "cell 1, site 82", "atoms_with_no_defect": "In24 Ga36 Zn12 O102", "side_Å": 13.03, "film's_density_g/cm³": 5.81}, "charge": "0", "hydrogen_is": "two H on metals", "metals_about_the_vacant_site_in_the_perfect_film": "In2GaZn", "atoms_within_4_Å_of_the_defect_or_described_below,_by_their_numbers_in_this_cell,_xyz_in_Å": "the vacant site: -0.30 0.35 -0.53; H 173: 0.00 0.00 0.00; H 174: 2.46 0.73 0.53; Ga 30: 0.98 0.74 1.07; In 14: -2.05 -0.02 -0.33; In 12: 3.59 0.92 -1.32; O 108: -1.55 0.19 -2.38; Zn 63: 1.23 -1.22 -1.42; O 96: -1.60 2.28 -0.59; O 74: 3.97 -0.78 1.63; In 23: -0.17 1.74 -2.50; O 101: 1.63 0.50 -2.03; O 95: 4.07 2.69 -0.24; O 90: 0.93 -0.52 2.47; O 102: -1.53 -2.15 -0.79; O 88: 0.50 2.41 1.56; O 123: -2.12 0.23 1.83; Ga 26: 2.68 -0.91 2.95; O 157: 3.97 -1.16 -1.30; O 105: 1.69 -2.70 -0.22; O 89: 0.99 3.21 -1.64; O 163: 3.21 0.75 3.80; Ga 45: 3.29 3.99 0.79; In 1: -0.19 3.73 0.08; In 17: 3.74 -2.46 0.36; O 130: 3.11 3.50 2.54; In 0: -1.07 -0.96 3.28; Ga 44: 4.20 2.24 3.30; O 150: -1.13 -2.74 2.08; O 83: 0.55 -2.41 -2.80; Ga 51: 5.66 -0.26 2.19; O 114: 5.62 1.62 2.31; O 167: -4.04 0.74 -0.40; Ga 52: -2.31 -3.03 0.66; O 126: 5.98 1.07 -1.14; In 11: 0.75 -3.49 1.60", "atoms": [{"line": "O 1s of atom 126", "is": "the most changed O within 4 Å", "neighbours_(and_how_many_O_each_metal_has)": "Ga at 1.81 Å (4 O), Ga at 1.83 Å (4 O), In at 2.41 Å (5 O)", "from_the_defect_Å": 3.91, "in_the_perfect_film": "Ga at 1.82 Å (4 O), Ga at 1.83 Å (4 O), In at 2.20 Å (5 O)", "moved_from_there_Å": 0.11, "initial-state_shift_in_r²SCAN_eV": -0.12, "of_which_the_change_from_the_perfect_film_eV": -0.29, "shift_with_the_hole_eV": {"r²SCAN": 0.05, "LAK": 0.07, "HSE06": 0.04}}, {"line": "Ga 2p of atom 30", "is": "the nearest metal to an H on metal", "neighbours": "O at 1.81 and 1.89 Å; H at 1.58 and 1.62 Å; nearest metal Ga at 3.03 Å", "from_the_defect_Å": 1.58, "in_the_perfect_film": "O at 1.80, 1.84, 1.86 and 1.90 Å; nearest metal Zn at 2.79 Å", "moved_from_there_Å": 0.27, "initial-state_shift_in_r²SCAN_eV": 0.3, "of_which_the_change_from_the_perfect_film_eV": 0.47, "shift_with_the_hole_eV": {"r²SCAN": -0.11, "LAK": -0.11, "HSE06": -0.12}}], "other_atoms_within_4_Å": {"columns": "the atom (and its neighbours), its distance from the defect in Å, its initial-state shift in r²SCAN, and the change in that from the perfect film, in eV", "rows": ["In 14 (5 O and 1 H, was 6 O) 1.80 0.55 0.39", "In 12 (5 O and 1 H, was 5 O) 2.17 0.19 0.22", "O 108 (In2Ga) 2.24 -0.04 0.24", "Zn 63 (3 O and 1 H, was 4 O) 2.25 0.62 0.34", "O 96 (In4) 2.33 -0.40 0.02", "O 74 (InGa2) 2.40 0.18 0.01", "In 23 (6 O) 2.42 -0.14 -0.03", "O 101 (In2Zn, was InGaZn) 2.45 -0.62 -0.17", "O 95 (InGa2) 2.66 0.22 0.04", "O 90 (InGa2) 2.69 0.48 -0.06", "O 102 (InGa2) 2.75 -0.07 -0.03", "O 88 (InGaZn) 2.78 -0.16 -0.18", "O 123 (In3Zn) 2.81 0.01 0.22", "Ga 26 (5 O) 2.93 0.27 -0.04", "O 157 (In3) 3.03 -0.11 0.28", "O 105 (In2Zn2) 3.19 0.48 0.15", "O 89 (In3) 3.33 -0.81 -0.07", "O 163 (Ga3) 3.35 0.28 -0.04", "Ga 45 (4 O) 3.38 -0.16 -0.04", "In 1 (6 O) 3.44 -0.26 0.13", "In 17 (5 O) 3.44 0.50 0.04", "O 130 (InGa2Zn) 3.48 0.00 -0.06", "In 0 (6 O, was 5 O) 3.58 0.04 0.08", "Ga 44 (4 O) 3.60 0.08 -0.06", "O 150 (In2GaZn) 3.62 0.37 0.03", "O 83 (InGaZn2, was InGaZn) 3.67 0.08 -0.09", "Ga 51 (4 O) 3.73 -0.20 -0.03", "O 114 (Ga3) 3.74 0.81 0.01", "O 167 (In2Ga) 3.77 0.06 -0.01", "Ga 52 (4 O) 3.87 -0.45 -0.13", "In 11 (5 O) 3.92 0.29 0.04"]}, "initial-state_shifts_in_r²SCAN_of_the_cell's_101_O": {"mean_change_from_the_perfect_film_of_the_19_within_4_Å_eV": 0.0, "greatest_eV": {"here": 1.15, "at_the_same_sites_in_the_perfect_film": 1.22}, "number_over_+0.8_eV": {"here": 4, "at_the_same_sites_in_the_perfect_film": 3}}, "mean_seconds_for_one_hole_on_16_vCPUs,_with_the_last_two_starting_from_r²SCAN's_orbitals": {"the start in PBEsol": 229, "r²SCAN": 376, "LAK": 397, "HSE06": 2178}, "run_times": ["r²SCAN ground state, with core levels and field gradients, in VASP, 2 runs (174 to 175 atoms): 530 to 729 s each on 16 vCPUs (AMD EPYC, Intel Xeon).", "single points with a core hole in r²SCAN, then LAK, then HSE06, in VASP, 2 runs (175 atoms): 2,668 to 3,695 s each on 16 vCPUs (AMD EPYC, Intel Xeon).", "LAK ground state, with core levels and field gradients, in VASP (175 atoms): 1,286 s on 16 vCPUs (AMD EPYC).", "HSE06 ground state, with core levels and field gradients, in VASP (175 atoms): 3,733 s on 16 vCPUs (Intel Xeon)."]}